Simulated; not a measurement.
{"formula": "SrLaAgSe2S", "space_group": "Cmcm", "property": "point defect", "of": {"defect": "Zr on La's site"}, "method": {"name": "HSE06 supercell at one k-point, with the atoms held where r²SCAN+rVV10 left them after a search in PBEsol, and corrected for its size", "program": "VASP 6.6.1, with our DFT code for the band gap and the permittivities, and pydefect 0.10.1 for the correction"}, "notes": ["Charges from +1 to −1 were calculated, in a supercell of 60 atoms whose images lie 10.8 Å apart. There, at one mean-value k-point, away from Γ, VASP relaxed eleven defect structures with PBEsol, and then, with r²SCAN+rVV10, the best at each charge that the defect held. A relaxation stops, often at its first step in the second functional, once it is predicted to gain under 4 meV more in the first or 8 meV in the second, and that gain is counted. One that runs out of steps may have up to 50 meV left. The size correction (after Kumagai and Oba) uses a static permittivity of 12.6 to 18.0 by axis.", "VASP then ran HSE06 on four of the defect's structures and on the perfect cell, with the atoms held. Those are the states that were stable in r²SCAN or might become so, with any other spin that lay lowest in PBEsol but that neither of the two could hold, and the hybrid hasn't tested any other charge. The valence-band top is the perfect cell's highest level, moved by r²SCAN's step from its k-point to the true top, and the gap of 2.3 eV is HSE06's by our DFT code.", "Only the nearest neighbours are listed, so longer bonds may be left out.", "The remaining notes are on the crystal's structure and ground state.", "r²SCAN+rVV10 puts Cu's and Ag's filled d levels too high, so such a compound's gap is typically 0.6 to 1.1 eV too narrow, and can close."], "caution": "Some of these results are doubtful; see the notes after them.", "values": {"host_band_gap_eV": 2.31, "stable_charges": [1, 0], "further_charges_may_be_stable": true, "transition_levels": [{"charges": "+1/0", "above_valence_band_eV": 1.91, "below_conduction_band_eV": 0.4}]}, "structure": {"cell": {"a": 4.251, "b": 13.63, "c": 10.77}, "sites": [["Ag", "4c", 0, 0.4772, 0.25], ["Sr", "4c", 0, 0.7426, 0.25], ["La", "4a", 0, 0, 0], ["Se", "8f", 0, 0.352, 0.065], ["S", "4c", 0, 0.0852, 0.25]], "relaxed_in": "r²SCAN+rVV10", "starting_structure": "a calculated one from the Open Quantum Materials Database"}, "ground_state": {"method": "r²SCAN+rVV10", "program": "our DFT code", "energy_above_hull_meV_per_atom": 26, "magnetic_order": "none"}, "notes_on_the_results": {"notes": ["As the Fermi level rises through the gap, the defect's charge goes from +1 to 0. (+1/0) lies 1.91 eV above the valence-band top and 0.40 eV below the conduction-band bottom. No negative state was found to be stable in the gap (but no starting structure put a second electron into the first one's distortion).", "Counting from the valence-band top, the study from r²SCAN+rVV10's energies, in the same gap, has (+1/0) at 1.71 eV. That study's energy at a charge of 0 isn't plain r²SCAN's, whose self-interaction tends to spread a carrier. The trapped electron's energy is taken from its orbital, as calculated in the same structure without that carrier.", "At a charge of +1, it has 2 S at 2.74 Å, 4 Se at 2.74 Å and 4 Ag at 3.41 to 3.44 Å, where La had 2 S at 2.93 Å, 4 Se at 3.01 Å and 4 Ag at 3.44 Å. At a charge of 0, with one unpaired electron and 92% of the atoms' spin on one Zr, it has 2 S at 2.75 Å, 4 Se at 2.85 Å and 4 Ag at 3.43 Å, where La had 2 S at 2.93 Å, 4 Se at 3.01 Å and 4 Ag at 3.44 Å.", "With self-interaction taken out, the study in r²SCAN traps an electron 0.60 eV from the conduction-band bottom, at a charge of 0. Methods can differ by half an eV or more on such a carrier, even on one structure.", "Where Zr has a partly filled d or f shell, its levels are less sure, since its structures and spins come from semilocal functionals, and a hybrid too can misplace such a shell. Much of the conduction-band bottom lies on La, whose 4f levels r²SCAN+rVV10 misplaces, so the defect's levels are less sure than usual."], "on_the_method": {"known_error": "Twenty donors' levels were 0.13 eV from measured ones on average, but the eight deeper than 0.1 eV were 0.3 off and the worst 1.2."}}, "run_times": {"this_property": ["Our DFT code, r²SCAN single point, 2 runs (12 atoms): 12 s (48 k-points) and 20 s (144 k-points) on 4 vCPUs (AMD EPYC).", "Our DFT code, r²SCAN single point with band energies, 2 runs (12 atoms, 48 k-points): 16 s (bands at 16 k-points) and 19 s (bands at 52 k-points) on 4 vCPUs (AMD EPYC).", "Our DFT code, HSE06 single point with band energies (12 atoms, 48 k-points, bands at 2 k-points): 2.5 min on 16 vCPUs (AMD EPYC).", "Our DFT code, r²SCAN single point with band energies (12 atoms, 96 k-points, bands at 4 k-points): 20 s on 4 vCPUs (AMD EPYC).", "Our DFT code, r²SCAN DFPT Γ-point phonons, permittivity and Born charges with their ground state (12 atoms, 81 k-points, further k-points of its own for the field's response): 72 s on 16 vCPUs (AMD EPYC).", "pydefect, finite-size charge corrections, 19 runs: 2 to 3 s each on 4 vCPUs (AMD EPYC), summing to 42 s.", "Its runs, timed or not, include those on the perfect crystal, and the semilocal search for the defect's structures."]}}